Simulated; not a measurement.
{"formula": "C13H22SSi2", "space_group": "P-1", "property": "refractive index and optical absorption", "method": {"name": "r²SCAN+rVV10 by independent particles, moved to HSE06's gap, without excitons, local fields, phonons or spin–orbit coupling", "program": "dft", "known_error": "In our tests on three crystals of molecules or rare-gas atoms the refractive index was 6 to 9% too high, partly because their relaxed cells are denser than the measured ones."}, "notes": ["Local fields, which are strong in a molecule or a molecular ion, would lower the index most along its bonds, and can halve the birefringence.", "The onsets rest on HSE06's gap, which is too narrow in such crystals, and leave out excitons, which lower a real edge and so take back much of that error, or reverse it. In our two tests, that gap lay 0.3 and 0.4 eV above the measured edge of absorption.", "Coordinates of k are in the reciprocal axes of the conventional cell.", "The remaining notes are on the crystal's structure and ground state.", "In a crystal of molecules, the gap in r²SCAN+rVV10 was typically 35 to 45% narrower than by G₀W₀ in our tests."], "caution": "The crystal's structure or ground state is in some doubt; see the notes after the results.", "structure": {"cell": {"a": 7.26, "b": 9.185, "c": 11.915, "alpha": 91.41, "beta": 96.92, "gamma": 100.42}, "sites": [["Si", "2i", 0.0922, 0.121, 0.3371], ["Si", "2i", 0.3137, 0.7085, 0.0412], ["C", "2i", 0.1387, 0.8346, 0.0448], ["C", "2i", 0.1572, 0.9783, 0.6992], ["C", "2i", 0.1166, 0.2487, 0.4617], ["C", "2i", 0.1509, 0.3332, 0.5452], ["C", "2i", 0.1424, 0.3915, 0.7434], ["C", "2i", 0.1666, 0.2335, 0.2174], ["C", "2i", 0.1942, 0.4324, 0.6402], ["C", "2i", 0.1872, 0.4851, 0.8407], ["C", "2i", 0.2535, 0.9873, 0.376], ["C", "2i", 0.2291, 0.5681, 0.9254], ["C", "2i", 0.3493, 0.6214, 0.1797], ["C", "2i", 0.3299, 0.6216, 0.4764], ["C", "2i", 0.4552, 0.1879, 0.9922], ["H", "2i", 0.002, 0.2279, 0.9478], ["H", "2i", 0.1818, 0.9144, 0.1169], ["H", "2i", 0.1293, 0.8975, 0.9684], ["H", "2i", 0.1666, 0.049, 0.7757], ["H", "2i", 0.0699, 0.3094, 0.1944], ["H", "2i", 0.2164, 0.5694, 0.2078], ["H", "2i", 0.191, 0.6295, 0.4338], ["H", "2i", 0.2071, 0.049, 0.6327], ["H", "2i", 0.065, 0.2798, 0.7492], ["H", "2i", 0.2511, 0.8989, 0.7172], ["H", "2i", 0.1667, 0.1622, 0.1428], ["H", "2i", 0.2141, 0.927, 0.45], ["H", "2i", 0.2469, 0.9052, 0.3068], ["H", "2i", 0.4226, 0.7063, 0.2439], ["H", "2i", 0.4297, 0.723, 0.4666], ["H", "2i", 0.3086, 0.2984, 0.2389], ["H", "2i", 0.3531, 0.262, 0.9914], ["H", "2i", 0.3796, 0.5279, 0.4405], ["H", "2i", 0.4376, 0.5375, 0.1752], ["H", "2i", 0.4003, 0.0446, 0.3949], ["H", "2i", 0.3993, 0.0966, 0.9298], ["H", "2i", 0.4689, 0.1416, 0.0757], ["S", "2i", 0.3257, 0.6103, 0.6269]], "relaxed_in": "r²SCAN+rVV10", "starting_structure": "a measured one from the Crystallography Open Database"}, "values": {"refractive_index_at_long_wavelengths": 1.76, "electronic_permittivity": 3.13, "refractive_index_at_589_nm": 1.85, "refractive_index_at_589_nm_by_polarisation": {"at 23° from a": 1.59, "at 36° from b": 1.72, "at 20° from c": 2.24}, "birefringence_at_long_wavelengths": 0.457, "birefringence_at_589_nm": 0.65, "abbe_number": 7.1, "onset_of_direct_absorption_at_1_per_μm_eV": 2.95, "onset_above_band_gap_eV": 0.05, "onset_of_direct_absorption_at_10_per_μm_eV": 2.97, "direct_absorption_at_589_nm_per_μm": 0, "efficiency_of_an_ideal_solar_cell_0.5_μm_thick_by_direct_absorption_percent": 4.7}, "ground_state": {"method": "r²SCAN+rVV10", "program": "dft", "energy_above_hull_meV_per_atom": 195, "magnetic_order": "none"}, "notes_on_the_results": {"notes": ["Every transition is moved up by 0.69 eV, which makes the least direct gap 2.95 eV, as in HSE06. The band gap in HSE06 is 2.90 eV, and without phonons nothing is absorbed between the two.", "The transition across r²SCAN+rVV10's least direct gap, at a point near k = (−0.33, 0.5, 0.22), is weak: its Kane energy 2|p|²/m is 0.94 eV, as a mean over polarisations. The first transition at that point whose mean Kane energy is 1 eV or more lies 0.74 eV higher. But absorption is strong just above that gap, so the transition across the least direct gap doesn't describe the edge.", "Some polarisation reaches 1 per μm at 2.95 eV, and each has done so by 5.03 eV. But they don't all reach it at once until 5.71 eV.", "Up to 10 eV, the mean ε₂, smoothed by 0.1 eV, has 6 peaks, of which the lowest in energy and the most prominent are 3.3 at 3.0 eV, 2.4 at 3.6 eV, 3.5 at 4.6 eV and 3.7 at 6.7 eV.", "The mean indices, the absorption, its onsets and the efficiency are from n and k averaged over the three principal polarisations, whose permittivities are the eigenvalues of the complex tensor. The electronic permittivity is the mean of those eigenvalues in the static limit, and so needn't be the mean index squared.", "Sunlight (AM1.5G) offers 2.4 mA/cm² above the band gap of 2.90 eV, of which a film 500 nm thick on a mirror, with no reflection at its front, absorbs 2.0 by direct transitions. With only the radiative loss of a perfect absorber with that gap, a film's efficiency would be 4.7%.", "At photon energies where a polarisation has a negative ε₁ and an ε₂ under 0.05, it reflects light and hardly absorbs it, so its k counts as zero in the absorption, the onsets and the efficiency.", "The remaining notes are on the crystal's structure and ground state.", "The crystal's relaxation moved far from the starting structure.", "Its volume ends 8% smaller than in the measured structure from which it began. The calculation leaves out thermal and zero-point expansion."]}, "run_times": {"this_property": ["HSE06 single point with band energies (76 atoms, 12 k-points, bands at 8 k-points): 33 s on 32 vCPUs (Intel Xeon).", "r²SCAN+rVV10 single point with independent-particle optics (76 atoms, 24 k-points, 12-point k-mesh for the optics, 274 bands, k·p interpolation between the k-points): 65 s on 16 vCPUs (Intel Xeon).", "r²SCAN+rVV10 single point with independent-particle optics (76 atoms, 24 k-points, 1 k-point for the optics, 99 empty bands): 27 s on 16 vCPUs (AMD EPYC).", "Together these used 42 vCPU-minutes."]}}